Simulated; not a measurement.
{"formula": "NaBr", "space_group": "Fm-3m", "property": "the elastic constants, and the bulk, shear and Young's moduli", "method": {"name": "small strains, starting from the crystal as relaxed in vdW-DF-cx", "program": "VASP 6.6.1", "run_in": "vdW-DF-cx", "as_run": ["VASP strained the relaxed crystal, in vdW-DF-cx."], "in_general": "The cell is strained slightly along each independent direction, its atoms are relaxed, and the elastic constants are read from the stresses, in the ground state's own method and magnetic order. The moduli are Hill's means for a dense polycrystal at 0 K. They say how a perfect crystal gives at first, and nothing of when it yields or breaks. Our DFT code, VASP or ABINIT gives the forces and stresses, and our own scripts fit the constants to them. Outside our DFT code they also relax the atoms, and they correct VASP's stress for its cutoff."}, "notes": ["VASP strained the relaxed crystal, in vdW-DF-cx."], "values": {"bulk_modulus_in_GPa": 20, "shear_modulus_in_GPa": 13, "Young's_modulus_in_GPa": 31}, "structure": {"cell": {"a": 5.983}, "sites": [["Na", "4a", 0, 0, 0], ["Br", "4b", 0.5, 0.5, 0.5]], "relaxed_in": "vdW-DF-cx", "starting_structure": "a measured one from the Crystallography Open Database"}, "notes_on_the_results": {"notes": ["Elastic constants in GPa (atoms relaxed under strains of about 1%): C₁₁ = 46.0, C₁₂ = 7.7, C₄₄ = 9.5.", "A polycrystal, by Hill's mean: bulk modulus 20.5 GPa, shear modulus 12.6 GPa, Young's modulus 31.4 GPa, Poisson's ratio 0.24."]}, "run_times": {"this_calculation": ["The learned potential PET-OMat, finite-difference Hessian to precondition DFT's relaxation, 2 runs (2 atoms): 1 s each on 4 vCPUs (AMD EPYC).", "VASP, vdW-DF-cx relaxation in a fixed cell for the elastic constants, 2 runs (2 atoms, 7×7×7 k-mesh, 1 step): 18 to 49 s each on 16 vCPUs (AMD EPYC).", "Together these used 18 vCPU-minutes."]}}